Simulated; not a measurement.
{"formula": "BaCoN3", "space_group": "C2/m", "property": "electronic permittivity and Born charges", "method": {"name": "HSE06 perturbation theory, with the ions held, on the structure from r²SCAN, in its magnetic order and averaged over that order's domains", "program": "dft", "known_error": "In our tests of HSE06 on 15 magnetic insulators, beside four in which it gave no value or didn't finish, the electronic permittivity was typically 6% from the measured one, and no crystal's mean error was much over 10%, except in two compounds of Eu, whose values were 20 and 51% too high."}, "notes": ["The indices and the reflectance, at normal incidence, hold well below the gap and above the vibrations, and the polarisability is by Clausius and Mossotti's relation. A single permittivity is a mean over directions, and the single index and the reflectance follow from the mean electronic permittivity. The principal indices are listed lowest first, and the birefringence is their spread.", "Tensors have x along a and y in the plane of a and b, and a Born tensor is that of the atom at its site's listed position, with a row for each direction of the field. An element's sites are numbered in the structure's order.", "The structure's stability wasn't tested in HSE06.", "The remaining notes are on the crystal's structure and ground state.", "r²SCAN can choose the wrong magnetic order, or give one to a crystal that really has none."], "caution": "Some of these results are doubtful; see the notes after them.", "values": {"electronic_permittivity": 5.79, "refractive_index": 2.41, "principal_refractive_indices": [1.825, 2.14, 3.074], "birefringence": 1.249, "reflectance_below_the_gap": 0.17, "electronic_polarisability_Å3_per_formula_unit": 13.8, "electronic_permittivity_tensor": [[4.88, 0, 1.18], [0, 3.33, 0], [1.18, 0, 9.14]], "born_charges_e": [{"site": "Ba", "mean": 2.8, "tensor": [[3.07, 0, 0.05], [0, 2.65, 0], [0.36, 0, 2.69]]}, {"site": "Co", "mean": -0.27, "tensor": [[0.11, 0, -0.17], [0, -0.39, 0], [-0.11, 0, -0.53]]}, {"site": "N1", "mean": -3.21, "tensor": [[-1.11, 0, -1.71], [0, -0.69, 0], [-2.33, 0, -7.84]]}, {"site": "N2", "mean": -1.99, "tensor": [[-2.59, 0, -0.05], [0, -1.49, 0], [0.04, 0, -1.89]]}, {"site": "N3", "mean": 2.67, "tensor": [[0.52, 0, 1.88], [0, -0.08, 0], [2.05, 0, 7.56]]}]}, "structure": {"cell": {"a": 11.486, "b": 4.349, "c": 7.682, "beta": 100.87}, "sites": [["Ba", "4i", 0.1762, 0, 0.2788], ["Co", "4i", 0.4651, 0, 0.3585], ["N", "4i", 0.3541, 0, 0.993], ["N", "4i", 0.3803, 0, 0.533], ["N", "4i", 0.4032, 0, 0.1402]], "relaxed_in": "r²SCAN", "starting_structure": "a calculated one from the Open Quantum Materials Database"}, "ground_state": {"method": "r²SCAN", "program": "dft", "energy_above_hull_meV_per_atom": 0, "magnetic_order": "antiferromagnetic"}, "notes_on_the_results": {"notes": ["Where the gap without exact exchange is narrow or closed, as it is here, HSE06's electronic permittivity can be far off.", "The remaining notes are on the crystal's structure and ground state.", "Without a U, the gap in r²SCAN of a compound with moments on an open d shell can be several times too narrow."]}, "run_times": {"this_property": ["HSE06 single point (20 atoms, 24 k-points, spin-polarised): 37 s on 16 vCPUs (AMD EPYC).", "HSE06 DFPT permittivity and Born charges with their ground state (20 atoms, 24 k-points, further k-points of its own for the field's response, spin-polarised): 7.5 min on 32 vCPUs (AMD EPYC).", "Together these used 4.1 vCPU-hours."]}}